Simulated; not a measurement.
{"formula": "Ba3GaAs", "space_group": "C2/m", "property": "magnetic ground state among collinear orders", "method": {"name": "r²SCAN+rVV10", "program": "dft", "known_error": "On metals with no moment on V to Ni or in an f shell in our tests, it told rightly whether a magnet has a net moment or is an antiferromagnet in 4 of 7, gave moments to 7 of 18 that have no magnetic order, and made weak magnets' moments several times too large. Its competing phases and elements may have used any of our builds. Put on one zero, their energies agreed within 0.13 meV per atom in nine of ten, but about one magnetic run in fifty ended in another state."}, "notes": ["The moments are spins alone, and a site's is that within a sphere whose radius is about 0.4 of its atom's shortest bond.", "The polarisation is averaged over about 0.1 eV, and is negative since it favours the spin of the negative moments."], "caution": "Some of these results are doubtful; see the notes after them.", "structure": {"cell": {"a": 17.664, "b": 4.509, "c": 9.414, "beta": 93.5}, "sites": [["Ba", "4i", 0.0509, 0, 0.1595], ["Ba", "4i", 0.2381, 0, 0.8244], ["Ba", "4i", 0.3983, 0, 0.4174], ["Ga", "4i", 0.2148, 0, 0.4437], ["As", "4i", 0.3902, 0, 0.0688]], "relaxed_in": "r²SCAN+rVV10", "starting_structure": "a calculated one from the Alexandria database"}, "values": {"magnetic_order": "ferrimagnetic", "kind_of_order_is_decided_in_this_method": true, "net_moment_μB_per_formula_unit": 0.02, "magnetisation_T": 0.001, "site_moments_μB": {"Ga": 0.07}, "spin_polarisation_at_fermi_level_percent": -64, "list_of_orders": [{"order": "parallel spins", "energy_meV_per_magnetic_atom": 0}, {"order": "no moments", "energy_meV_per_magnetic_atom": 72}]}, "ground_state": {"method": "r²SCAN+rVV10", "program": "dft", "energy_above_hull_meV_per_atom": 84}, "notes_on_the_results": {"notes": ["By their coarse meshes of k-points, the list's energies can be several meV off.", "In a separate calculation of its elastic constants at 0 K, a strain lowered the structure's energy, so it came out mechanically unstable. These values are for it undistorted.", "The sites' moments are largely cancelled by an opposed spin that is spread over the other atoms and between them. DFT often gives a metal weak moments that the real one lacks, so this one's may not be real.", "This is the lowest state found from two collinear starts. The list's distances and energies, per Ga, are from rougher runs with fewer k-points, on the structure relaxed from parallel spins. With the two compared states relaxed and with the full k-points, the best other state whose large spins aren't parallel lies 70 meV per Ga higher."]}}